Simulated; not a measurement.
{"formula": "ZnWO4", "space_group": "P2/c", "property": "the elastic constants, and the bulk, shear and Young's moduli", "method": {"name": "small strains, starting from the crystal as relaxed in rVV10", "program": "VASP 6.6.1", "run_in": "rVV10", "as_run": ["VASP strained the relaxed crystal, in rVV10."], "in_general": "The cell is strained slightly along each independent direction, its atoms are relaxed, and the elastic constants are read from the stresses, in the ground state's own method and magnetic order. The moduli are Hill's means for a dense polycrystal at 0 K. They say how a perfect crystal gives at first, and nothing of when it yields or breaks. Our DFT code, VASP or ABINIT gives the forces and stresses, and our own scripts fit the constants to them. Outside our DFT code they also relax the atoms, and they correct VASP's stress for its cutoff."}, "notes": ["VASP strained the relaxed crystal, in rVV10."], "values": {"bulk_modulus_in_GPa": 147, "shear_modulus_in_GPa": 50, "Young's_modulus_in_GPa": 135}, "structure": {"cell": {"a": 4.724, "b": 5.812, "c": 4.991, "beta": 90.55}, "sites": [["Zn", "2e", 0, 0.1808, 0.25], ["W", "2f", 0.5, 0.6827, 0.25], ["O", "4g", 0.2444, 0.1231, 0.597], ["O", "4g", 0.2824, 0.3948, 0.0632]], "relaxed_in": "rVV10", "starting_structure": "a measured one from the Crystallography Open Database"}, "notes_on_the_results": {"notes": ["Elastic constants in GPa (atoms relaxed under strains of about 1%, x along a and y in the plane of a and b): C₁₁ = 217, C₁₂ = 104, C₁₃ = 113, C₂₂ = 196, C₂₃ = 111, C₃₃ = 269, C₄₄ = 62.9, C₅₅ = 65.7, C₆₆ = 23.5, C₁₅ = 10.6, C₂₅ = 10.3, C₃₅ = 4.4, C₄₆ = −2.6.", "A polycrystal, by Hill's mean: bulk modulus 147 GPa, shear modulus 50.0 GPa, Young's modulus 135 GPa, Poisson's ratio 0.35."]}, "run_times": {"this_calculation": ["The learned potential PET-OMat, finite-difference Hessian to precondition DFT's relaxation, 9 runs (12 atoms): 10 to 11 s each on 4 vCPUs (AMD EPYC), summing to 94 s.", "VASP, rVV10 relaxation in a fixed cell for the elastic constants, 9 runs (12 atoms, 150 k-points): from 2.4 min (2 steps) to 8.9 min (5 steps) on 16 vCPUs, summing to 47 min.", "Together these used 13 vCPU-hours."]}}